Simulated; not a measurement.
{"formula": "TiCoSn", "space_group": "Pnma", "property": "magnetic ordering temperature, exchange couplings and magnons", "method": {"name": "r²SCAN linear response, with a classical Monte Carlo", "program": "The DFT code and UppASD 6.0.2"}, "notes": ["The spins are turned slightly, with all the electrons free to relax, and the energy is mapped on E = −Σ J e·e over pairs of unit vectors, so a positive J favours parallel spins.", "The Curie–Weiss temperature is much rougher than an ordering temperature, and can have the wrong sign where couplings compete.", "A coupling's neighbours are the number of such pairs that an atom of its first site has, on average.", "The values leave out spin–orbit coupling.", "The remaining notes are on the crystal's structure and ground state.", "r²SCAN puts the magnetic metals Cr, Fe and Co too low in energy beside many of their compounds, so one that has been made can seem unstable, most of all where that element is among its competing phases.", "r²SCAN can give a metal moments that are too large, or that the real one lacks, and can choose the wrong order."], "caution": "Some of these results are doubtful; see the notes after them.", "structure": {"cell": {"a": 6.384, "b": 4.248, "c": 7.348}, "sites": [["Ti", "4c", 0.0001, 0.25, 0.2499], ["Co", "4c", 0.1372, 0.25, 0.5721], ["Sn", "4c", 0.233, 0.25, 0.9121]], "relaxed_in": "r²SCAN", "starting_structure": "a guess, made by putting other elements into a known structure and scaling its cell"}, "values": {"neel_temperature_K": 189, "mean_field_temperature_K": 300, "curie_weiss_temperature_K": 222, "model_keeps_the_order": true, "magnon_bandwidth_meV": 256, "fastest_magnon_speed_km_per_s": 22, "slowest_magnon_speed_km_per_s": 18, "mean_spins_with_what_they_induce_μB": {"Co": 1.3}, "chief_couplings": [{"pair": "Co–Co", "distance_Å": 2.95, "neighbours": 2, "spins": "parallel", "J_meV": 31.2}, {"pair": "Co–Co", "distance_Å": 4.13, "neighbours": 2, "spins": "opposed", "J_meV": -2.7}, {"pair": "Co–Co", "distance_Å": 4.25, "neighbours": 2, "spins": "parallel", "J_meV": -9.9}, {"pair": "Co–Co", "distance_Å": 4.48, "neighbours": 4, "spins": "opposed", "J_meV": 4.1}, {"pair": "Co–Co", "distance_Å": 5.92, "neighbours": 4, "spins": "opposed", "J_meV": -3.8}, {"pair": "Co–Co", "distance_Å": 6.38, "neighbours": 2, "spins": "parallel", "J_meV": 4.1}]}, "ground_state": {"method": "r²SCAN", "program": "dft", "energy_above_hull_meV_per_atom": 122, "magnetic_order": "antiferromagnetic"}, "notes_on_the_results": {"notes": ["In this calculation it is a metal.", "All of one atom's couplings add up to: Co +77.4 meV. In such a sum each counts as positive where it favours this order. The model fades them out between 12 and 24 Å, and each sum is of the faded ones, though the chief couplings are given whole. Couplings that aren't listed change these sums markedly. In the model, parallel spins lie 10 meV per spin above this order, with the structure held.", "In the model this order is stable against every small turn, so no spiral, canting or other order lies lower.", "Couplings that oppose this order cancel 43% of those that favour it. The Monte Carlo's figure is sensitive to errors in that share.", "The magnons are from linear spin-wave theory without anisotropy. The higher magnons would be broadened by the electrons' spin flips.", "The response is on a k-mesh of 500 points, with a smearing of 0.1 eV.", "A metal's distant couplings converge slowly. In our test on 142 metals of up to 16 atoms, by the force theorem, a k-mesh 1.5 times as fine, with the couplings faded out by 36 Å, changed the mean-field temperature by a median 1%. It changed those stiffnesses and magnon speeds that we would give as values by a median 3%, and one in ten by over 14%, and it reversed the order's stability against small turns in 9 of the metals.", "The remaining notes are on the crystal's structure and ground state.", "The crystal's relaxation moved far from the starting structure.", "Another structure of this formula, one from the Materials Project in space group F-43m, lies 33 meV per atom below the crystal."]}, "run_times": {"this_property": ["r²SCAN single point (12 atoms, 90 k-points, spin-polarised, light settings): 47 s on 4 vCPUs (Intel Xeon).", "r²SCAN single point with exchange couplings (12 atoms, 500 k-points, spin-polarised): 15 min on 16 vCPUs (Intel Xeon).", "UppASD, classical Heisenberg Monte Carlo temperature scan with the model's ground state and spin waves (4 spins and 2,336 couplings per cell, supercells of some thousands of spins): 5.3 min on 4 vCPUs (AMD EPYC).", "Together these used 4.3 vCPU-hours."]}}